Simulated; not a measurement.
{"formula": "CaFe4Sb12", "space_group": "Im-3", "property": "sound speeds, the Debye temperature, and rough estimates of the thermal conductivity", "method": {"name": "Christoffel's equation for sound, starting from the crystal as relaxed in BEEF-vdW", "program": "VASP 6.6.1", "run_in": "BEEF-vdW", "by_quantity": ["Debye temperature, longitudinal speed of sound, transverse speed of sound: BEEF-vdW, from the elastic constants"], "in_general": "The elastic constants, from strained cells in the ground state's own method, give the speeds and the Debye temperature. Cahill's model gives the conductivity of a glass, and Slack's formula a rough one for the crystal, with no scattering calculated and the anharmonicity guessed from Poisson's ratio. In our test on 51 measured crystals, with r²SCAN's elastic constants, Slack's was typically off by a factor of 2.6, either way. The ground state's own program gives the stresses. Our own scripts fit the elastic constants to them, and apply the published formulas."}, "structure": {"cell": {"a": 9.27}, "sites": [["Ca", "2a", 0, 0, 0], ["Fe", "8c", 0.25, 0.25, 0.25], ["Sb", "24g", 0, 0.1609, 0.3343]], "relaxed_in": "BEEF-vdW", "starting_structure": "a calculated one from the Materials Project"}, "values": {"longitudinal_sound_speed_of_a_polycrystal_in_km/s": 4.37, "shear_sound_speed_of_a_polycrystal_in_km/s": 2.55, "Debye_mean_of_the_sound_speeds_in_km/s": 2.81, "highest_sound_speed_in_any_direction_in_km/s": 4.78, "lowest_sound_speed_in_any_direction_in_km/s": 2.26, "acoustic_impedance_of_a_polycrystal_in_MRayl": 31.4, "Debye_temperature_from_the_elastic_constants_in_K": 292, "least_lattice_thermal_conductivity_at_300_K_by_Cahill's_model_in_W/(m_K)": 0.61, "lattice_thermal_conductivity_at_300_K_by_Slack's_formula_in_W/(m_K)": null}, "notes_on_the_results": {"notes": ["Sound, from the elastic constants by VASP's BEEF-vdW: in a polycrystal 4.37 km/s lengthwise and 2.55 in shear, from a bulk modulus of 74.7 GPa, a shear modulus of 46.9 GPa and a density of 7.19 g/cm³. Its acoustic impedance is 31.4 MRayl.", "The three waves' speeds in km/s are 4.78, 2.26 and 2.26 along a. Over all directions they range from 2.26 to 4.78.", "Debye temperature: 292 K, from a mean speed of 2.81 km/s, which is over the single crystal's directions and weights the slowest waves most.", "Cahill's model gives 0.61 W/(m K) at 300 K for the conductivity that its lattice would have as a glass, which is roughly the least that it could have.", "In BEEF-vdW it is a metal, whose electrons carry and scatter heat, so Slack's estimate is left out."]}, "run_times": {"this_calculation": ["The learned potential PET-OMat, finite-difference Hessian to precondition DFT's relaxation, 3 runs (17 atoms): 10 s each on 4 vCPUs (AMD EPYC), summing to 30 s.", "VASP, BEEF-vdW relaxation in a fixed cell for the elastic constants, 3 runs (17 atoms, 7×7×7 k-mesh, spin-polarised): from 13 min (2 steps) to 3.3 h (3 steps) on 32 vCPUs, summing to 6.1 h.", "Together these used 197 vCPU-hours."]}}